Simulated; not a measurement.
{"formula": "Cs2DyNp3O12", "space_group": "R-3m", "property": "relaxed structure and formation energy", "method": {"name": "r²SCAN", "program": "Our DFT code, and our DFT code for spin–orbit coupling", "known_error": "On compounds of Pa to Cm in our tests, with or without rVV10, it missed over 50 measured formation enthalpies by 0.07 to 0.08 eV per atom and 147 volumes by 2.2% on average."}, "notes": ["A learned potential took the relaxation's first steps, and DFT finished it. No distortion of lower symmetry was looked for, except any that an order of spins or orbitals brings, so the crystal may be unstable against one.", "The hull is built from a list of measured and predicted phases of these elements, in the same method. Most of those were relaxed by a learned potential and then loosely by DFT, which in a few left the potential's cell as it was.", "The states at the Fermi level are averaged over about 0.1 eV.", "A label such as O1 counts that element's sites, in the structure's order.", "Our list of phases has no other structure of this formula, so none was compared.", "Dy is calculated as trivalent, with its 4f electrons held in the core, so their moment and levels are left out. Its PAW file is pslibrary's, regenerated with an added f projector that was set by agreement with VASP.", "A partly filled 5f shell has several states in r²SCAN, and a calculation can end in one that is up to 0.1 eV per atom above the lowest, with another gap and another ranking of the magnetic orders.", "The moments on neptunium are the spins alone, without the orbital moment, which opposes the spin and is usually as large or larger. The real moments on neptunium, and their order, may be quite different, or they may vanish.", "Neptunium has no stable isotope, so this crystal is radioactive.", "r²SCAN can give a metal moments that are too large, or that the real one lacks, and can choose the wrong order."], "caution": "Some of these results are doubtful; see the notes after them.", "values": {"formation_energy_eV_per_atom": -2.963, "energy_above_hull_meV_per_atom": 9, "band_gap_eV": 0.0, "states_at_fermi_level_per_eV_per_atom": 0.75, "unenhanced_sommerfeld_coefficient_mJ_per_K2_per_mol_of_atoms": 1.77, "density_g_per_cm3": 6.51, "volume_Å3_per_atom": 18.86, "magnetic_order_without_4f_moments": "ferromagnetic", "kind_of_order_is_decided_in_this_method": false, "net_moment_without_4f_moments_μB_per_formula_unit": 2.0, "formation_energy_with_spin_orbit_eV_per_atom": -3.018, "band_gap_with_spin_orbit_eV": 0.0, "states_at_fermi_level_with_spin_orbit_per_eV_per_atom": 0.69, "dimensions_of_bonding": 3, "is_polar": false, "nearest_neighbours_Å": {"Np–O": 1.92, "Dy–O": 2.25, "Cs–O": 3.41}, "neighbours": {"Cs": "9 O (3 at 3.41, 3 at 3.44 and 3 at 3.82 Å) [9 more O at 4.01 to 4.05 Å]", "Dy": "6 O at 2.25 Å [DyO₆ octahedron]", "Np": "6 O (2 at 1.92 and 4 at 2.10 Å) [NpO₆ octahedron]", "O1": "2 Np at 2.10 Å (142° apart) and 2 Cs at 3.41 and 3.82 Å", "O2": "1 Np at 1.92 Å, 1 Dy at 2.25 Å and 1 Cs at 3.44 Å"}, "shortest_distances_of_other_pairs_Å": {"Dy–Np": 3.86, "Np–Np": 3.97}, "lowest_mixture_of_other_formulas": [{"formula": "CsNpO4", "space_group": "P2_1/c", "share_of_atoms": 0.333, "formation_energy_eV_per_atom": -2.639, "structure_is_by_analogy": true}, {"formula": "Cs2Np2O7", "space_group": "Pbam", "share_of_atoms": 0.306, "formation_energy_eV_per_atom": -2.848, "structure_is_by_analogy": true}, {"formula": "Dy2NpO6", "space_group": "P4_2/mnm", "share_of_atoms": 0.25, "formation_energy_eV_per_atom": -3.565, "structure_is_from": "Alexandria"}, {"formula": "NpO3", "space_group": "I4/mcm", "share_of_atoms": 0.111, "formation_energy_eV_per_atom": -2.971, "structure_is_by_analogy": true}], "energy_above_that_mixture_meV_per_atom": 9}, "structure": {"cell": {"a": 7.942, "c": 18.643}, "sites": [["Cs", "6c", 0, 0, 0.3804], ["Dy", "3a", 0, 0, 0], ["Np", "9d", 0.5, 0, 0.5], ["O", "18h", 0.1274, 0.8726, 0.1844], ["O", "18h", 0.1364, 0.8636, 0.9338]], "relaxed_in": "r²SCAN", "before_relaxation": {"source": "a calculated one from the Alexandria database", "space_group": "R-3m", "cell": {"a": 7.997, "c": 18.913}, "sites": [["Cs", "6c", 0, 0, 0.3787], ["Dy", "3a", 0, 0, 0], ["Np", "9d", 0.5, 0, 0.5], ["O", "18h", 0.127, 0.873, 0.1841], ["O", "18h", 0.1363, 0.8637, 0.9337]]}}, "notes_on_the_results": {"notes": ["The values with spin–orbit coupling rest on a further run, with no atom moved and the spins started along c. All the others leave it out. With Pa to Cm we haven't tested the coupling's effect on the formation energy against measurement, and it can differ much between functionals and between programs. The states vary steeply with energy near the Fermi level, so their average can be far from the density at that level itself.", "The earlier builds can't add it with PAW files that hold 4f electrons in the core. The runs started from the ground state's moments, but not from its filling of the f orbitals, and may have ended in another. The run with the coupling was started afresh, and also from the state without it. The starts ended within 0.1 meV per atom of each other, and the first is given.", "Through its 6 O, Dy shares corners with 6 Np. Through its 6 O, Np shares corners with 2 Dy and 4 Np (Np–O–Np 142°). That count leaves out Cs.", "The formation energy is relative to bcc Cs, hcp Dy (with weak ferromagnetic 5d moments in r²SCAN; another order or stacking of that metal may lie slightly lower), α-Np and O₂ molecules.", "Formation energies here have false steps from one lanthanide to the next. In our tests against measurement, and relative to La₂O₃, the sesquioxides in plain r²SCAN are bound too weakly by 0.4 eV for each Pr, 0.25 for Nd and 0.1 for Sm, and too strongly for Tb to Tm. The steps are smaller in alloys. The energy above the hull mostly cancels these steps. These calculations overstate the lanthanides' contraction.", "The magnetic order is undecided, since the lowest states are too close to rank with confidence.", "Any gap is under 0.05 eV. Its Fermi level lies about 0.1 eV above a gap of about 0.5 eV, with 2 electrons between them for every 18 atoms, and less than 0.1 eV below a gap of about 1.2 eV, with 1 hole between them for every 18 atoms. r²SCAN puts the filled 5f levels of neptunium too high and the empty ones too low, which can close a gap, and then makes its magnetic order unreliable. Such salts are usually insulators, so the real crystal may well have a gap."]}, "run_times": {"relaxation_and_ground_state": ["The learned potential PET-OMat, first guess at the structure, which DFT may not use (18 atoms): 11 s on 4 vCPUs (AMD EPYC).", "Our DFT code, r²SCAN single point, 2 runs (18 atoms): 29 s (108 k-points, light settings) and 44 s (3×3×3 k-mesh, spin-polarised) on 4 vCPUs (Intel Xeon).", "Our DFT code, r²SCAN single point, 18 runs (spin-polarised): from 24 s (36 atoms, 49 k-points, light settings) to 14 min (36 atoms, 54 k-points, light settings) on 16 vCPUs (Intel Xeon), summing to 53 min.", "Our DFT code, r²SCAN relaxation (18 atoms, 5×5×5 k-mesh, spin-polarised, 6 steps): 2.1 min on 16 vCPUs (Intel Xeon).", "Our DFT code, r²SCAN single point with band energies, 2 runs (18 atoms, 400 k-points, spin-polarised): 71 s (bands at 13 k-points) and 78 s (bands at 91 k-points) on 16 vCPUs (Intel Xeon).", "Our DFT code, r²SCAN single point (18 atoms, 4×4×4 k-mesh, with the density of states on a finer mesh, spin-polarised): 24 s on 16 vCPUs (Intel Xeon).", "Our DFT code, r²SCAN+SOC single point, 2 runs (18 atoms, 4×4×4 k-mesh, with the density of states on a finer mesh): 2.3 min (after an SCF without the coupling) and 3.1 min on 16 vCPUs (Intel Xeon).", "Together these used 17 vCPU-hours."]}}